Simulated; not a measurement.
{"material": "bilayer Ge₂As₂Te₅", "family": "van der Waals bilayers", "design": {"layer": "Ge2As2Te5"}, "method": "The DFT code. r²SCAN+rVV10 with PAW at 500 eV (700 eV for the lattice) and 0.1 eV of Gaussian smearing, on two layers in about 14 Å or more of vacuum. The lattice and atoms are relaxed, and again with the layers pressed up to 1.2 Å closer, and the lower minimum is kept. Then one layer is moved in steps of 0.1 to 0.25 Å, and the planes of atoms are nudged. Band gaps are found on a k-mesh, where any spin–orbit shift is r²SCAN's, and any shift to HSE06 is interpolated from a mesh that may be coarser.", "check_against_measurements": {"summary": "Against the shear modes of few-layer graphene, hBN and 18 stacks of chalcogenides, measured by Raman scattering or pump and probe, the mean shear stiffness was 38% off in a change between two of them, and it met the check's bar only without Bi₂Te₃ (Zhao et al., 2014), which had been set aside beforehand. It was too low in every case, and by 26 to 62% in the tellurides, among them MnBi₂Te₄ (Bartram et al., 2022), the only magnet or ternary, and one crystal's softer direction was threefold off (Froehlicher et al., 2017). Against breathing modes the normal stiffness was too low in 17 of 20 crystals, and most of its error is from Bi₂Te₃ and MnBi₂Te₄, whose measurements others contradict. The gap was 0.15 Å wider on average than 26 bulk crystals' (Crystallography Open Database), or 0.08 Å without the four whose outermost atoms are pnictogens. The work of separation missed its bar, and at 0.19 J/m² off in a change did no better than predicting none.", "properties": {"shear stiffness": {"bar": "met", "least_change_taken_as_resolved": "40%"}, "normal stiffness": {"bar": "missed, with an error in a change of 76% on all 20 crystals, against a bar of 28%, and 104% for predicting no change", "least_change_taken_as_resolved": "80%"}, "gap between the layers": {"bar": "missed, with an error in a change of 0.33 Å, against a bar of 0.15, and 0.64 for predicting no change", "least_change_taken_as_resolved": "0.35 Å"}}, "failed": {"work of separation": "an error in a change of 0.19 J/m², against a bar of 0.10 and 0.19 for predicting no change"}}, "no_result": "The stack is not at a minimum: its energy falls as some of its planes move.", "run_times": ["r²SCAN+rVV10 relaxation of the lattice in the DFT code, 2 runs (18 atoms): 178 to 287 s each on 16 vCPUs (AMD EPYC, Intel Xeon).", "r²SCAN+rVV10 relaxation, 3 runs (9 to 18 atoms): 14 to 37 s each on 16 vCPUs (AMD EPYC).", "r²SCAN+rVV10 single points, 13 runs (18 atoms): 71 to 1,612 s each on 16 vCPUs (AMD EPYC, Intel Xeon)."]}